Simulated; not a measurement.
{"formula": "Rb5ThO5", "space_group": "C2/m", "property": "band gap", "method": {"name": "HSE06, without phonons or spin–orbit coupling", "program": "dft", "known_error": "We have no test on such magnets, and in our tests on 44 magnetic insulators of 3d metals HSE06 missed the measured gap by 0.7 eV on average."}, "notes": ["The least direct gap is taken within one spin.", "HSE06's band edges were sought on its k-mesh, at points where the ground state's bands lie at or near their edges, and where its own levels pointed to a narrower gap. So a place that symmetry doesn't fix is usually taken from those bands, and is only rough.", "HSE06 with spin–orbit coupling isn't set up here for magnets.", "Spin–orbit coupling, which is left out, may change this gap.", "Coordinates of k are in the reciprocal axes of the conventional cell.", "The remaining notes are on the crystal's structure and ground state.", "r²SCAN can give a metal moments that are too large, or that the real one lacks, and can choose the wrong order."], "caution": "The crystal's structure or ground state is in some doubt; see the notes after the results.", "structure": {"cell": {"a": 12.953, "b": 5.302, "c": 7.747, "beta": 110.7}, "sites": [["Rb", "2a", 0, 0, 0], ["Rb", "4i", 0.3034, 0, 0.1888], ["Rb", "4i", 0.3289, 0, 0.6642], ["Th", "2c", 0, 0, 0.5], ["O", "2d", 0, 0.5, 0.5], ["O", "4i", 0.128, 0, 0.3685], ["O", "4i", 0.1316, 0, 0.7841]], "relaxed_in": "r²SCAN", "starting_structure": "a calculated one from the Alexandria database"}, "values": {"band_gap_eV": 0.54, "gap_type": "indirect", "valence_top_at": "Γ", "conduction_bottom_at": "near k = (0.64, 0.02, −0.46)", "least_direct_gap_eV": 0.61, "least_direct_gap_at": "near k = (0.06, 0, −0.25)", "band_gap_with_spin_orbit_eV": null, "sizes_of_the_largest_moments_within_atomic_spheres_μB": {"O": 0.39}}, "ground_state": {"method": "r²SCAN", "program": "dft", "energy_above_hull_meV_per_atom": 78, "band_gap_eV": 0.0, "band_gap_with_spin_orbit_eV": 0.0, "magnetic_order": "ferromagnetic", "kind_of_order_is_decided_in_this_method": false}, "notes_on_the_results": {"notes": ["Both edges belong to the minority spin.", "The structure was relaxed as a metal's, since r²SCAN leaves it no gap.", "The remaining notes are on the crystal's structure and ground state.", "The magnetic order is undecided, since the lowest states are too close to rank with confidence.", "The ground state's Fermi level lies about 0.2 eV below a gap of about 1.9 eV, with 1 hole between them for every 11 atoms. The crystal's carriers and moments are those of holes in its anions' p bands. A functional without exact exchange spreads such holes too far, and so can a hybrid on the same symmetric structure. A real crystal would probably trap them, on single anions or in bonds between two, and not be a magnetic metal."]}, "run_times": {"this_property": ["HSE06 single point with band energies, 3 runs (11 atoms, 60 k-points, spin-polarised): from 80 s (bands at 11 k-points) to 2.0 min (bands at 9 k-points) on 16 vCPUs (Intel Xeon), summing to 5.3 min."]}}